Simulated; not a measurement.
{"formula": "Sc2MnZnC", "space_group": "P4/mmm", "property": "plasma frequency and Fermi velocity", "method": {"name": "r²SCAN", "program": "The DFT code and BoltzTraP2 26.3.1", "known_error": "In our tests on 28 metals, its plasma frequencies missed the measured ones by 13% in the median and were mostly too high, most of all in the magnets Fe and FeSn, at 1.7 and 2.6 times the measured."}, "notes": ["BoltzTraP2 interpolated the bands from 324 irreducible k-points. The sums over the Fermi surface are at 300 K, without spin–orbit coupling. The plasma frequency is Drude's, unscreened. All electrons are taken to have one mean free path λ, which isn't calculated. Correlations that make electrons heavier are left out.", "These are the figures of the magnetic order that is given, and can change much with that order.", "The remaining notes are on the crystal's structure and ground state.", "r²SCAN can give a metal moments that are too large, or that the real one lacks, and can choose the wrong order."], "values": {"plasma_frequency_eV": 3.45, "rms_fermi_velocity_1e5_m_per_s": 3.74, "resistivity_times_mean_free_path_1e-16_ohm_m2": 17.3, "lowest_plasma_frequency_eV": 3.33, "highest_plasma_frequency_eV": 3.69, "resistivity_times_mean_free_path_along_best_axis_1e-16_ohm_m2": 13.9, "resistivity_times_mean_free_path_along_worst_axis_1e-16_ohm_m2": 19.7}, "structure": {"cell": {"a": 4.517, "c": 3.896}, "sites": [["Sc", "2e", 0, 0.5, 0.5], ["Mn", "1a", 0, 0, 0], ["Zn", "1c", 0.5, 0.5, 0], ["C", "1b", 0, 0, 0.5]], "relaxed_in": "r²SCAN", "starting_structure": "a calculated one from the Open Quantum Materials Database"}, "ground_state": {"method": "r²SCAN", "program": "dft", "energy_above_hull_meV_per_atom": 0, "magnetic_order": "antiferromagnetic"}, "notes_on_the_results": {"notes": ["The plasma frequency is 3.33 eV in the ab plane and 3.69 along c, with a root mean square of 3.45. On their own k-mesh, these sums have 0.52 states per eV and atom at the Fermi level.", "The resistivity times λ is 19.7 × 10⁻¹⁶ Ω m² in the ab plane and 13.9 along c, with a harmonic mean of 17.3."]}, "run_times": {"this_property": ["r²SCAN single point with band energies, 5 runs (10 atoms, 576 k-points, spin-polarised): from 14 s (bands at 60 k-points) to 27 s (bands at 320 k-points) on 16 vCPUs (AMD EPYC), summing to 1.8 min.", "BoltzTraP2, band interpolation and Boltzmann transport, 3 runs (10 atoms, 10 bands): from 4 s (60 irreducible k-points) to 5 s (324 irreducible k-points) on 4 vCPUs (AMD EPYC), summing to 13 s.", "Together these used 29 vCPU-minutes."]}}